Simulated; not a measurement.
{"formula": "Ag4Ge2Te5", "space_group": "R-3m", "property": "band gap", "method": {"name": "HSE06, without phonons or spin–orbit coupling, but for the values that name the coupling", "program": "dft", "known_error": "In our tests HSE06 closed several narrow gaps, of up to 0.3 eV, and an optical one of 0.75 eV. A zero can also be false where the real crystal has a lower symmetry."}, "notes": ["The calculation keeps the crystal's symmetry, so it could miss a gap that needs orbitals or charges to order, or atoms to pair."], "values": {"band_gap_eV": 0.0, "band_gap_with_spin_orbit_eV": 0.0}, "structure": {"cell": {"a": 4.239, "c": 57.159}, "sites": [["Ag", "6c", 0, 0, 0.0832], ["Ag", "6c", 0, 0, 0.1809], ["Ge", "6c", 0, 0, 0.3629], ["Te", "3a", 0, 0, 0], ["Te", "6c", 0, 0, 0.1304], ["Te", "6c", 0, 0, 0.2746]], "relaxed_in": "r²SCAN+rVV10", "starting_structure": "a calculated one from the Alexandria database"}, "ground_state": {"method": "r²SCAN+rVV10", "program": "dft", "energy_above_hull_meV_per_atom": 89, "band_gap_eV": 0.0, "band_gap_with_spin_orbit_eV": 0.0, "magnetic_order": "none"}, "notes_on_the_results": {"notes": ["When HSE06 is made self-consistent with spin–orbit coupling, there is still no gap."]}, "run_times": {"this_property": ["HSE06 single point with band energies (11 atoms, 64 k-points, bands at 6 k-points): 51 s on 16 vCPUs (AMD EPYC).", "HSE06 single point (11 atoms, 64 k-points): 23 s on 16 vCPUs (AMD EPYC).", "r²SCAN+SOC single point with band energies (11 atoms, 121 k-points, with a search for the band edges over many further k-points): 65 s on 16 vCPUs (Intel Xeon).", "HSE06+SOC single point with band energies (11 atoms, 64 k-points, bands at 3 k-points): 5.1 min on 32 vCPUs (AMD EPYC).", "r²SCAN single point, 2 runs (11 atoms): 8 s (49 k-points) and 32 s (361 k-points) on 4 vCPUs (AMD EPYC).", "r²SCAN single point with band energies (11 atoms, 196 k-points, bands at 111 k-points): 10 s on 16 vCPUs (AMD EPYC).", "Together these used 3.4 vCPU-hours."]}}